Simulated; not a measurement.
{"formula": "Rh2InSi", "space_group": "Pmmn", "property": "plasma frequency and Fermi velocity", "method": {"name": "r²SCAN", "program": "The DFT code and BoltzTraP2 26.3.1", "known_error": "In our tests on 28 metals, its plasma frequencies missed the measured ones by 13% in the median and were mostly too high, most of all in the magnets Fe and FeSn, at 1.7 and 2.6 times the measured."}, "notes": ["BoltzTraP2 interpolated the bands from 252 irreducible k-points. The sums over the Fermi surface are at 300 K, without spin–orbit coupling. The plasma frequency is Drude's, unscreened. All electrons are taken to have one mean free path λ, which isn't calculated. Correlations that make electrons heavier are left out."], "values": {"plasma_frequency_eV": 4.63, "rms_fermi_velocity_1e5_m_per_s": 6.74, "resistivity_times_mean_free_path_1e-16_ohm_m2": 16.5, "lowest_plasma_frequency_eV": 3.61, "highest_plasma_frequency_eV": 5.18, "resistivity_times_mean_free_path_along_best_axis_1e-16_ohm_m2": 12.4, "resistivity_times_mean_free_path_along_worst_axis_1e-16_ohm_m2": 27.4}, "structure": {"origin_choice": 2, "cell": {"a": 3.516, "b": 5.739, "c": 6.514}, "sites": [["Rh", "4e", 0.25, 0.5008, 0.1885], ["In", "2a", 0.25, 0.25, 0.5555], ["Si", "2b", 0.25, 0.75, 0.8934]], "relaxed_in": "r²SCAN", "starting_structure": "a calculated one from the Alexandria database"}, "ground_state": {"method": "r²SCAN", "program": "dft", "energy_above_hull_meV_per_atom": 17, "magnetic_order": "none"}, "notes_on_the_results": {"notes": ["The plasma frequency is 5.18 eV along a, 4.95 along c and 3.61 along b, with a root mean square of 4.63. On their own k-mesh, these sums have 0.30 states per eV and atom at the Fermi level.", "The resistivity times λ is 12.4 × 10⁻¹⁶ Ω m² along a, 15.4 along c and 27.4 along b, with a harmonic mean of 16.5."]}, "run_times": {"this_property": ["r²SCAN single point with band energies (8 atoms, 320 k-points, bands at 105 k-points): 25 s on 4 vCPUs (AMD EPYC).", "r²SCAN single point with band energies, 2 runs (8 atoms, 320 k-points): 8 s (bands at 252 k-points) and 12 s (bands at 320 k-points) on 16 vCPUs (AMD EPYC).", "BoltzTraP2, band interpolation and Boltzmann transport, 2 runs (8 atoms, 5 bands): 6 s (105 irreducible k-points) and 6 s (252 irreducible k-points) on 4 vCPUs (AMD EPYC).", "Together these used 7.8 vCPU-minutes."]}}